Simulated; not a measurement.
{"title": "SiH₂(g) + Cl* → SiH₂Cl*, at a surface Si atom that is rebonded to a step on Cl-covered Si(001)-2×1 with rebonded SB steps", "sort": "insertion in a surface bond", "process": "epitaxy on Si from the vapour, or its doping, pretreatment or contamination", "equation": "SiH₂(g) + Cl* → SiH₂Cl*", "surface": "Cl-covered Si(001)-2×1 with rebonded SB steps: a strip of the top layer, three dimers long, that repeats every eight surface spacings. The steps cross its dimer rows, and the lower terrace's first atoms are bonded to their edges. Each dangling bond bears Cl. The site is a surface Si atom that is rebonded to a step. In the equation, * marks a group on the surface.", "molecules": ["silylene"], "series": [{"series": "insertion in a surface bond, as the face changes (reaction: SiH₂(g) + Cl* → SiH₂Cl*; crystal: Si; cover of the other sites: Cl)", "what_changes": "the face", "here": "(001)-2×1 with rebonded SB steps, at a surface Si atom that is rebonded to a step"}, {"series": "insertion in a surface bond, as the reaction changes (crystal: Si; face: (001)-2×1 with rebonded SB steps; cover of the other sites: Cl; at a surface Si atom that is rebonded to a step)", "what_changes": "the reaction", "here": "SiH₂(g) + Cl* → SiH₂Cl*"}], "method": {"slab": "The slab has 7 atomic layers, and was built at the bulk's r²SCAN+rVV10 lattice constants. Its lowest two layers are held, as is the underside's ending of H. The top's reconstruction and cover were chosen, and weren't tested against others. For this record DFT relaxed all but the 128 held atoms of the slab's 296 (Si₂₀₄H₆₄Cl₂₈), in a periodic cell of 15.37 by 30.75 Å at 90° (4.73 nm²) that is 25 Å high.", "dft": "Plane-wave PAW DFT in our DFT code, with a cutoff of 510 eV (around which the plane waves fade out), the single k-point (0.25, 0.25), Gaussian smearing of 0.02 eV and a dipole correction. Each gas is one molecule in a box, at the same cutoff. Structures were converged on r²SCAN+rVV10's own forces, to 0.03 eV/Å unless a doubt says otherwise, by our optimiser, in which a learned potential only chooses the next point. Each energy is then a single point with a search for lower electronic states, magnetic ones included. The values in HSE06-D3(BJ), rev-vdW-DF2 and RPBE are such single points on r²SCAN+rVV10's structures, and not those methods' own minima or saddles. RPBE has no dispersion term, so can put a state that dispersion binds, as it does a large adsorbed molecule, far too high.", "search": "Paths were searched with the potential PET-MAD (PET-MAD-S 1.6, learned from r²SCAN without spin), with D3(BJ) added. From 1 choice of reacting atoms it relaxed 118 poses with the bonds half made, tried to climb from 14 of them to saddles, and drove the bonds from 26 other starts, and found 3 paths, repeats included. 3 of the lowest paths were then tried in DFT. The record gives one that runs downhill from the gas if there is one, and otherwise the lowest, preferring those without side reactions. Each saddle has a negative curvature in DFT, and was followed down on both sides. A lower path, or another reaction altogether, may exist. Any barrier between the gas and the path's start wasn't searched for in DFT.", "clusters": "A value “on a cluster” is the slab's in HSE06-D3(BJ), plus the named method's less HSE06-D3(BJ)'s on H18Cl4Si12, which is cut from each structure around the reacting atoms, with H on its 16 cut bonds. A gas is its own cluster. Those runs are our DFT code's, all-electron and scalar-relativistic, with the functionals in x2c-TZVPPall with added diffuse functions, and with no counterpoise correction. Whatever the cluster leaves out, such as most of a molecule's binding by dispersion, stays the hybrid's. As a test of the cut, the change from r²SCAN+rVV10 to HSE06-D3(BJ) in the barrier differs by 0.02 eV between cluster and slab, or 2% of that value.", "zero_point_terms": "They are harmonic, from the vibrations of 8 atoms at and around the reacting bonds, with all the others held. Each is for r²SCAN+rVV10's own states, and needn't suit a method whose value is between others. ", "warnings": "The optimiser's points go through the program's interface for dynamics, which can warn of a trajectory's energy whenever the search jumps to an unrelated structure. A real change of electronic state at a given structure shows against its single point, and is then listed as a doubt."}, "known_errors": ["This sort of step hasn't been checked against measurements. Where 17 of our saddles' energies from the gas were set against experiments, mostly for small molecules on silicon and metals, r²SCAN+rVV10 was off by 0.38 eV on average (70% of their mean size), and too low in 16. On the same structures the error was 0.30 eV (55%) in rev-vdW-DF2, 0.28 eV (51%) in RPBE.", "In 94 random steps of this kind, a second search with two to four times the tries found a path more than 0.1 eV lower, or one with no barrier, in 6, where barriers averaged 1.0 eV. Six slower ones hadn't ended, and neither search can find a mechanism that wasn't among its routes.", "On our structures, mostly of non-metals, VASP's single points repeated 133 of r²SCAN+rVV10's barriers to 0.008 eV on average (1% of their mean size), and 159 reaction energies to 0.012 eV (1%). A finer k-mesh moved such values by under 0.01 eV on average (under 1%), and by 0.17 eV at most.", "Energies are electronic ones, extrapolated to no smearing, with no zero-point, thermal or entropy terms and no spin–orbit coupling. They hold for this slab and coverage, and the slab's size wasn't varied for this case."], "doubts": ["Some of these results are doubtful; see the notes after them."], "reacting_bonds": {"site_and_mechanism": "the Si atom enters the Si–Cl bond", "bonds_to_form": ["Si297–Si23", "Si297–Cl295"], "bonds_to_break": ["Si23–Cl295"]}, "outcome": "One saddle was found on the path.", "values": [{"quantity": "barrier", "definition": "The energy of the saddle less that of the adsorbed complex. The path itself starts 0.76 eV above the latter, and no barrier between those two was calculated.", "eV": {"r²SCAN+rVV10": 1.26, "HSE06-D3(BJ)": 1.29, "rev-vdW-DF2": 1.1, "RPBE": 1.1, "ωB97M-V on a cluster": 1.13}, "agreement": "The slab's 3 methods with dispersion span 0.19 eV, or 15% of r²SCAN+rVV10's value.", "zero_point_term_to_add_eV": {"r²SCAN+rVV10": -0.06}}, {"quantity": "saddle's energy from the gas", "definition": "The energy of the saddle less that of the reactants apart. It's negative where the saddle lies below the gas's level.", "eV": {"r²SCAN+rVV10": -0.59, "HSE06-D3(BJ)": -0.71, "rev-vdW-DF2": -0.61, "RPBE": 0.02, "ωB97M-V on a cluster": -0.5}, "agreement": "The slab's 3 methods with dispersion agree on the sign, and span 0.12 eV, or 20% of r²SCAN+rVV10's value.", "zero_point_term_to_add_eV": {"r²SCAN+rVV10": 0.1}}, {"quantity": "reverse barrier, with further reactions", "definition": "The energy of the saddle less that of the path's end. It isn't that of the equation as written, since other bonds have changed too (in the path's end, Si23–H298 formed).", "eV": {"r²SCAN+rVV10": 0.65, "HSE06-D3(BJ)": 0.55, "rev-vdW-DF2": 0.54, "RPBE": 0.72, "ωB97M-V on a cluster": 0.43}, "agreement": "The slab's 3 methods with dispersion span 0.11 eV, or 17% of r²SCAN+rVV10's value.", "zero_point_term_to_add_eV": {"r²SCAN+rVV10": -0.02}}, {"quantity": "adsorption energy", "definition": "The energy of the adsorbed complex less that of the reactants apart. It's negative where the gas binds, before it reacts. Only places near the reacting sites were searched.", "eV": {"r²SCAN+rVV10": -1.84, "HSE06-D3(BJ)": -2.0, "rev-vdW-DF2": -1.71, "RPBE": -1.08, "ωB97M-V on a cluster": -1.63}, "agreement": "The slab's 3 methods with dispersion agree on the sign, and span 0.29 eV, or 16% of r²SCAN+rVV10's value. RPBE, without dispersion, has the same sign as r²SCAN+rVV10.", "zero_point_term_to_add_eV": {"r²SCAN+rVV10": 0.16}}, {"quantity": "reaction energy, with further reactions", "definition": "The energy of the path's end less that of the reactants apart. It's negative where the step releases energy. The product is the minimum in which this path ends, and may not be the lowest. It isn't that of the equation as written, since other bonds have changed too (in the path's end, Si23–H298 formed).", "eV": {"r²SCAN+rVV10": -1.23, "HSE06-D3(BJ)": -1.26, "rev-vdW-DF2": -1.14, "RPBE": -0.7, "ωB97M-V on a cluster": -0.93}, "agreement": "The slab's 3 methods with dispersion agree on the sign, and span 0.12 eV, or 10% of r²SCAN+rVV10's value. RPBE, without dispersion, has the same sign as r²SCAN+rVV10.", "zero_point_term_to_add_eV": {"r²SCAN+rVV10": 0.12}}, {"quantity": "reaction energy to the lowest product found", "definition": "The same equation's energy, to the lowest product of a separate search over sites and conformers, which a learned potential proposed and DFT relaxed. No path to that product was calculated. This case's series take this value. Its route or site, before it relaxed: the Si atom enters the Si–Cl bond. In it Si23 is bonded to Si297, Si55, Si54 and Si27; Cl295 is bonded to Si297; Si297 is bonded to H298, H299, Cl295 and Si23.", "eV": {"r²SCAN+rVV10": -3.06, "HSE06-D3(BJ)": -3.11, "rev-vdW-DF2": -2.8, "RPBE": -2.36}, "agreement": "The slab's 3 methods with dispersion agree on the sign, and span 0.31 eV, or 10% of r²SCAN+rVV10's value. RPBE, without dispersion, has the same sign as r²SCAN+rVV10."}], "rate_constants": {"about": "log₁₀ of rates in s⁻¹ over one saddle at one site, by harmonic transition-state theory. Each takes its method's energies, and r²SCAN+rVV10's quantum vibrations of the atoms that the zero-point terms cover, with those under 50 cm⁻¹ raised to that. The spread is that of the methods with dispersion. It isn't the whole error, since tunnelling, other paths, anharmonic motion and the other atoms' entropy are left out. None is given where a barrier is too low for the theory, or from a molecule that the method binds by under 3kT. They haven't been checked against measurements, and aren't rates of growth or etching.", "tables": [{"of": "From the gas over the saddle. It's for a free site and an ideal gas at 1 Torr, and holds while adsorbed molecules mostly desorb again. None is given where they would mostly fill the site.", "rates": [{"celsius": 400, "log10_per_second": {"r²SCAN+rVV10": null, "HSE06-D3(BJ)": null, "rev-vdW-DF2": null, "RPBE": 0.8, "ωB97M-V on a cluster": 4.8}}, {"celsius": 600, "log10_per_second": {"r²SCAN+rVV10": 4.6, "HSE06-D3(BJ)": null, "rev-vdW-DF2": 4.7, "RPBE": 1.1, "ωB97M-V on a cluster": 4.1}}, {"celsius": 800, "log10_per_second": {"r²SCAN+rVV10": 4.2, "HSE06-D3(BJ)": 4.7, "rev-vdW-DF2": 4.3, "RPBE": 1.3, "ωB97M-V on a cluster": 3.8}, "spread_in_decades": 0.9}, {"celsius": 1000, "log10_per_second": {"r²SCAN+rVV10": 3.9, "HSE06-D3(BJ)": 4.4, "rev-vdW-DF2": 4.0, "RPBE": 1.5, "ωB97M-V on a cluster": 3.6}, "spread_in_decades": 0.8}]}, {"of": "From the adsorbed complex over the saddle. The molecule can desorb instead, so this doesn't rank gases by how readily they react. ", "rates": [{"celsius": 400, "log10_per_second": {"r²SCAN+rVV10": 4.1, "HSE06-D3(BJ)": 3.9, "rev-vdW-DF2": 5.3, "RPBE": 5.3, "ωB97M-V on a cluster": 5.1}, "spread_in_decades": 1.4}, {"celsius": 600, "log10_per_second": {"r²SCAN+rVV10": 6.2, "HSE06-D3(BJ)": 6.1, "rev-vdW-DF2": 7.1, "RPBE": 7.1, "ωB97M-V on a cluster": 7.0}, "spread_in_decades": 1.0}, {"celsius": 800, "log10_per_second": {"r²SCAN+rVV10": 7.5, "HSE06-D3(BJ)": 7.4, "rev-vdW-DF2": 8.3, "RPBE": 8.3, "ωB97M-V on a cluster": 8.1}, "spread_in_decades": 0.9}, {"celsius": 1000, "log10_per_second": {"r²SCAN+rVV10": 8.4, "HSE06-D3(BJ)": 8.3, "rev-vdW-DF2": 9.1, "RPBE": 9.1, "ωB97M-V on a cluster": 8.9}, "spread_in_decades": 0.8}]}]}, "states": {"about": "All of these are r²SCAN+rVV10's, unless a key names another method. An atom's number is its place in the cell, and a bonded neighbour is any atom within about 1.3 times the sum of the covalent radii, which at a saddle can be a mere contact. Energies count from the surface before the step, with any arriving gas far away. An imaginary wavenumber is from DFT's curvature along a direction that the optimiser's model gave, so its size is a lower limit. Stiff vibrations are the harmonic ones above 1300 cm⁻¹, of the atoms around the reacting bonds alone. Bader's charges are left out where their basins were doubtful, and on a slab with covalent bonds between like atoms, where their signs can mislead. Löwdin's are on another scale, and are too positive by the electrons that their orbitals miss, as their mean shows. A slab's gap and edges are those of the whole thin slab at its k-points, surface states and underside included, so they aren't the material's own. Those points omit Γ, so they can overstate even the slab's gap, and serve only to compare states. Where a molecule has no bound empty level, its LUMO is a state of its box. The dipole is the whole cell's, and is positive where its positive end is on top.", "in_order": [{"state": "the surface before the step", "is": "a minimum", "lengths_Å": {"Si23–Cl295": 2.06}, "bonded_neighbours_Å": {"Si23": "Cl295 2.06, Si55 2.39, Si54 2.40, Si27 2.51", "Cl295": "Si23 2.06"}, "loewdin_charges_e": {"Si23": 0.4, "Cl295": -0.2, "mean of all atoms": 0.04}, "gap_eV": {"r²SCAN+rVV10": 1.31, "HSE06-D3(BJ)": 1.76}, "band_edges_from_the_vacuum_eV": {"r²SCAN+rVV10": {"highest_filled": -6.2, "lowest_empty": -4.89}, "HSE06-D3(BJ)": {"highest_filled": -6.53, "lowest_empty": -4.76}}, "dipole_e_Å": -2.15}, {"state": "the arriving gas", "is": "a molecule of SiH₂", "stiff_vibrations_per_cm": [2040, 2044], "bonded_neighbours_Å": {"Si297": "H299 1.52, H298 1.52"}, "loewdin_charges_e": {"Si297": 0.29, "mean of all atoms": 0.05}, "homo_lumo_gap_eV": {"r²SCAN+rVV10": 2.58, "HSE06-D3(BJ)": 3.01}}, {"state": "the adsorbed complex", "is": "a minimum off the path, the lowest that was found with the gas whole, which may lie at another site", "energy_eV": -1.84, "lengths_Å": {"Si297–Si26": 2.46, "Si297–Cl290": 2.41}, "stiff_vibrations_per_cm": [2208, 2247], "bonded_neighbours_Å": {"Si26": "Si58 2.38, Si57 2.38, Si297 2.46, Si2 2.48, Si22 2.56", "Cl290": "Si22 2.20, Si297 2.41", "Si297": "H299 1.48, H298 1.48, Cl290 2.41, Cl270 2.50, Si26 2.46"}, "loewdin_charges_e": {"Si26": 0.02, "Cl290": -0.11, "Si297": 0.5, "mean of all atoms": 0.04}, "gap_eV": {"r²SCAN+rVV10": 0.79, "HSE06-D3(BJ)": 1.13}, "dipole_e_Å": -1.89, "other_bonds_since_the_reactants": "Si26–Si297, Cl270–Si297 and Cl290–Si297 formed"}, {"state": "the path's start", "is": "a minimum", "energy_eV": -1.09, "lengths_Å": {"Si297–Si23": 3.69, "Si297–Cl295": 2.7, "Si23–Cl295": 2.12}, "other_bonds_since_the_reactants": "Cl271–Si297 formed"}, {"state": "the saddle", "is": "a saddle", "energy_eV": -0.59, "lengths_Å": {"Si297–Si23": 2.96, "Si297–Cl295": 2.37, "Si23–Cl295": 2.24}, "angles_deg": {"Cl295–Si23–Si297": 52, "Si23–Cl295–Si297": 80}, "imaginary_wavenumber_per_cm": 144, "stiff_vibrations_per_cm": [1869, 1963], "bonded_neighbours_Å": {"Si23": "Cl295 2.24, Si54 2.40, Si55 2.41, Si27 2.50", "Cl295": "Si23 2.24, Si297 2.37", "Si297": "H298 1.53, H299 1.55, Cl295 2.37"}, "loewdin_charges_e": {"Si23": 0.39, "Cl295": -0.1, "Si297": 0.26, "mean of all atoms": 0.04}, "gap_eV": {"r²SCAN+rVV10": 1.05, "HSE06-D3(BJ)": 1.49}, "dipole_e_Å": -2.13}, {"state": "the path's end", "is": "a minimum", "energy_eV": -1.23, "lengths_Å": {"Si297–Si23": 2.65, "Si297–Cl295": 2.09, "Si23–Cl295": 3.68}, "stiff_vibrations_per_cm": [1643, 1833], "bonded_neighbours_Å": {"Si23": "H298 1.71, H299 1.89, Si54 2.42, Si55 2.43, Si27 2.48, Si297 2.65", "Cl295": "Si297 2.09", "Si297": "H299 1.58, H298 1.63, Cl295 2.09, Si23 2.65"}, "loewdin_charges_e": {"Si23": 0.3, "Cl295": -0.24, "Si297": 0.44, "mean of all atoms": 0.04}, "gap_eV": {"r²SCAN+rVV10": 1.31, "HSE06-D3(BJ)": 1.76}, "dipole_e_Å": -2.15, "other_bonds_since_the_reactants": "Si23–H298 and Si23–H299 formed"}]}, "structures": {"about": "Positions in Å of the reacting groups and the atoms that hold them, with the vacuum along +z. The slab is periodic in its plane, so two bonded atoms may be printed a cell apart. The minima and saddles are r²SCAN+rVV10's.", "the path's start": "Si23 7.70 10.63 13.65; Si27 7.72 13.13 13.65; Si54 5.75 9.85 12.53; Si55 9.62 9.82 12.51; Cl271 7.70 15.04 16.82; Cl295 7.70 10.00 15.67; Si297 7.67 12.41 16.89; H298 8.94 12.59 16.03; H299 6.74 12.67 15.67", "the saddle": "Si23 7.68 10.67 13.77; Si27 7.76 13.15 13.51; Si54 5.76 9.89 12.56; Si55 9.59 9.86 12.53; Cl271 7.69 14.94 16.83; Cl295 7.76 9.14 15.41; Si297 7.39 11.10 16.69; H298 8.63 11.65 15.98; H299 6.49 11.46 15.48", "the path's end": "Si23 7.68 10.71 13.78; Si27 7.75 13.19 13.56; Si54 5.77 9.86 12.58; Si55 9.58 9.85 12.54; Cl271 7.72 15.12 16.85; Cl295 7.14 8.89 16.94; Si297 7.53 10.88 16.43; H298 8.59 10.59 15.23; H299 6.51 11.03 15.23"}, "notes_on_the_results": {"doubts": ["At the path's end one of a fragment's own H atoms bridges to its site. The equation's product has no such bridge, and the way on to it wasn't calculated.", "The path's start lies 0.76 eV above the adsorbed complex. No path up to it was converged, so a higher saddle may lie there. Or a much easier way may start from that complex.", "By the path's end, Si23–H298 formed too. The equation doesn't show that, and the energies include it.", "The single point of the arriving gas has a force of 0.24 eV/Å, where the run that made its structure had 0.01."]}, "run_times": ["relaxations with the learned potential PET-MAD and D3(BJ) (296 atoms): 41 s on 8 vCPUs (Intel Xeon).", "search for the step's paths with the learned potential PET-MAD and D3(BJ) (299 atoms): 17,842 s on 16 vCPUs (AMD EPYC).", "r²SCAN+rVV10 relaxation in our DFT code, with the learned potential PET-MAD choosing the steps, 6 runs (296 to 299 atoms): 109 to 842 s each on 16 vCPUs (AMD EPYC, Intel Xeon).", "a run of our DFT code that needed more memory, 12 runs (296 to 299 atoms): 108 to 409 s each on 16 vCPUs (AMD EPYC, Intel Xeon).", "r²SCAN+rVV10 single point in our DFT code, with a search for lower electronic states, 9 runs (296 to 299 atoms): 164 to 481 s each on 32 vCPUs (AMD EPYC).", "r²SCAN+rVV10 relaxation of a molecule in our DFT code, with the learned potential PET-MAD choosing the steps (3 atoms): 16 s on 8 vCPUs (AMD EPYC).", "r²SCAN+rVV10 single point of a molecule in our DFT code, with a search for lower electronic states (3 atoms): 55 s on 8 vCPUs (AMD EPYC).", "r²SCAN+rVV10 search for saddles and their ends in our DFT code, with the learned potential PET-MAD choosing the steps (299 atoms): 3,515 s on 16 vCPUs (AMD EPYC).", "rev-vdW-DF2 single point of a molecule in our DFT code, with a search for lower electronic states (3 atoms): 14 s on 8 vCPUs (AMD EPYC).", "RPBE single point of a molecule in our DFT code, with a search for lower electronic states (3 atoms): 8 s on 8 vCPUs (AMD EPYC).", "HSE06-D3(BJ) single point of a molecule in our DFT code, with a search for lower electronic states (3 atoms): 20 s on 8 vCPUs (AMD EPYC).", "rev-vdW-DF2 single point in our DFT code, with a search for lower electronic states, 2 runs (296 to 299 atoms): 181 to 342 s each on 32 vCPUs (AMD EPYC, Intel Xeon).", "RPBE single point in our DFT code, with a search for lower electronic states, 2 runs (296 to 299 atoms): 215 to 303 s each on 16 vCPUs (AMD EPYC).", "HSE06-D3(BJ) single point in our DFT code, with a search for lower electronic states (296 atoms): 49 s on one H200.", "rev-vdW-DF2 single points on 3 structures in our DFT code, with a search for lower electronic states (299 atoms): 370 s on 32 vCPUs (AMD EPYC).", "RPBE single points on 3 structures in our DFT code, with a search for lower electronic states (299 atoms): 757 s on 16 vCPUs (AMD EPYC).", "HSE06-D3(BJ) single points on 3 structures in our DFT code, with a search for lower electronic states (299 atoms): 147 s on one H200.", "r²SCAN+rVV10 force constants by finite differences in our DFT code, 4 runs (296 to 299 atoms): 1,188 to 1,829 s each on 16 vCPUs (AMD EPYC).", "r²SCAN+rVV10 force constants by finite differences in our DFT code (3 atoms): 43 s on 8 vCPUs (AMD EPYC).", "search for the lowest product with the learned potential PET-MAD and D3(BJ) (299 atoms): 900 s on 16 vCPUs (AMD EPYC).", "HSE06-D3(BJ) single point in our DFT code, with a search for lower electronic states (299 atoms): 1,631 s on 32 vCPUs (AMD EPYC).", "a run of our DFT code that needed more memory (299 atoms): 2,002 s on 32 vCPUs (Intel Xeon).", "a run of our DFT code that needed more memory (299 atoms): 3,312 s on 60 vCPUs (Intel Xeon).", "ωB97M-V single point in our DFT code, with a search for lower electronic states (299 atoms): 5,094 s on 32 vCPUs (AMD EPYC).", "single points of a molecule or a capped cluster in HSE06-D3(BJ), ωB97M-V, r²SCAN+rVV10, in a triple-zeta basis, in our DFT code, 2 runs (3 to 31 atoms): 4 to 82 s each on 8 vCPUs (AMD EPYC, Intel Xeon).", "single points of a molecule or a capped cluster in HSE06-D3(BJ), ωB97M-V, r²SCAN+rVV10, in a triple-zeta basis, in our DFT code, 3 runs (34 atoms): 40 to 45 s each on 16 vCPUs (AMD EPYC, Intel Xeon)."]}